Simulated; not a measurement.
{"formula": "NaInPo2", "space_group": "I4/mcm", "property": "effective masses", "method": {"name": "r²SCAN+rVV10 without spin–orbit coupling or phonons, as the bare bands' conductivity masses, averaged over each edge's carriers at 300 K", "program": "The DFT code and BoltzTraP2 26.3.1"}, "notes": ["A carrier's mass is the harmonic mean over directions.", "The distance to the next band is the least at one k-point, among the states within 0.1 eV of the edge.", "Spin–orbit coupling on its heavy atoms can change the masses markedly.", "Coordinates of k are in the reciprocal axes of the conventional cell.", "The remaining notes are on the crystal's structure and ground state.", "Nearly all the compounds of Po from which the hull is built are copies of like elements' compounds, so a missing competing phase is likelier than usual.", "The ground state's two gaps alone don't show whether spin–orbit coupling has inverted the bands.", "Without spin–orbit coupling, the gap in r²SCAN+rVV10 of a compound of Pb, Bi or Po can be far wider than the real one, as it is in PbTe and Bi₂Te₃.", "With spin–orbit coupling a gap in r²SCAN+rVV10 is usually too narrow, unless the bands are inverted, so it needn't be nearer the real one than the gap without."], "caution": "Some of these results are doubtful; see the notes after them.", "structure": {"cell": {"a": 8.48, "c": 7.331}, "sites": [["Na", "4a", 0, 0, 0.25], ["In", "4b", 0, 0.5, 0.25], ["Po", "8h", 0.1893, 0.6893, 0]], "relaxed_in": "r²SCAN+rVV10", "starting_structure": "a guess, made by putting other elements into another crystal's structure, with its cell estimated from like compounds, by learned potentials and a fit to DFT's volumes"}, "values": {"electron_mass_mₑ": 0.2, "electron_density_of_states_mass_mₑ": 0.19, "effective_density_of_conduction_states_at_300_K_per_cm3": 2.1e+18, "conduction_bottom_at": "zone-boundary point k = (1, 0, 0)", "distance_to_the_next_conduction_band_eV": 2.06, "hole_mass_mₑ": 0.61, "hole_masses_by_direction_mₑ": {"in the ab plane": 0.47, "along c": 1.5}, "hole_density_of_states_mass_mₑ": 1.7, "effective_density_of_valence_states_at_300_K_per_cm3": 5.5e+19, "valence_top_at": "near k = (0.18, 0.18, 0)", "distance_to_the_next_valence_band_eV": 0.01}, "ground_state": {"method": "r²SCAN+rVV10", "program": "dft", "energy_above_hull_meV_per_atom": 0, "magnetic_order": "none"}, "notes_on_the_results": {"notes": ["Spin–orbit coupling may invert these bands, which would make these masses false.", "With spin–orbit coupling the valence top is at Γ, so the holes' masses may differ from these."], "on_the_method": {"known_error": "Spin–orbit coupling takes much of this crystal's gap, so these masses can be far off, which our tests don't cover."}}, "run_times": {"this_property": ["r²SCAN+rVV10 single point with band energies, 2 runs (8 atoms, 5×5×5 k-mesh): 10 s (bands at 1 k-point) and 13 s (bands at 27 k-points) on 4 vCPUs (AMD EPYC).", "r²SCAN+rVV10 single point with band energies, 5 runs (8 atoms, 5×5×5 k-mesh): from 20 s (bands at 248 k-points) to 39 s (bands at 320 k-points) on 16 vCPUs, summing to 2.4 min.", "BoltzTraP2, band interpolation and Boltzmann transport (8 atoms, 3 bands, 637 irreducible k-points): 16 s on 4 vCPUs (AMD EPYC).", "Together these used 41 vCPU-minutes."]}}